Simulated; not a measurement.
{"material": "amorphous SiO₂/largely crystalline HfO₂ with an oxide layer of 75% Mo and 25% Sc", "family": "dipole layers between amorphous silica and largely crystalline hafnia", "design": {"dopant": "Sc", "codopant": "Mo", "share": 75}, "added_cations_1e14_per_cm2": {"Mo": 5.44, "Sc": 1.81}, "method": "Learned potentials made this structure. NEP89 quenched the two films, and PET-MAD relaxed them, and then, with every mass set to 25 u, melted the middle of the stack at 5000 K, held it at 3200 K for 4.5 ps, cooled it to 1400 K in 9 ps and then to 100 K, and relaxed it. r²SCAN at 500 eV (PAW, Γ point, dipole correction) then relaxed it for up to 12 steps, towards 0.12 eV/Å. Atoms tagged 0 stayed where the potentials put them, and those tagged 2 moved as one body. The undoped stacks' and crystalline oxides' values were calculated beforehand in the DFT code, with the same PAW files. A threshold shift is the vacuum step of a blank, which is the same stack with a layer of HfO₂, less this stack's.", "check_against_measurements": "This method missed its check: for six elements, differences between mean shifts were 0.32 V off, where 0.25 was allowed and predicting no change gives 0.44. That supports a large change's direction, and not its size. The other quantities are unchecked. No measured shift was compared for Mo. Measured with Sc alone, in other stacks: −0.05 V for a whole film of its oxide, with fixed charge taken out (Adachi et al., ECS Transactions 11(4), 157, 2007).", "limits": "There is no silicon channel, gate metal or fixed charge, and the layer was put at the interface by hand. The potentials have no explicit long-range electrostatics. PET-MAD's energies favour large dipoles more than r²SCAN's do, so it probably exaggerates differences between layers. The slab's free faces can set its gap. The melt's height is fixed by an assumed volume for each oxide, which the added thickness mostly repeats.", "note": "This is one small glass. Its step scatters from glass to glass by 0.6 to 1.2 V, depending on the layer, so only the mean of many is a prediction. A state's shares are as the DFT code divides it among the atoms, and another division would give other shares.", "zero_of_the_shifts": "The blank only adds HfO₂ to HfO₂, which should shift nothing, yet its vacuum step lies 0.26 ± 0.05 V from that of the stack with no layer, for an unknown cause. So the zero of these shifts is unsure by about that much, and those from the blank were mostly more negative than the measured ones. This layer's mean shift is negative from the blank and positive from the stack with no layer, so the calculation doesn't show which way it moves a threshold.", "threshold_shift_of_all_cells_V": {"mean": -0.142, "standard_error": 0.07, "cells": 127, "mean_from_the_stack_with_no_layer": 0.121}, "r2SCAN": {"vacuum_step_hafnia_less_silica_eV": -1.96, "slab_gap_eV": 2.26, "highest_filled_state_shares": {"O": 0.96, "Si": 0.03, "Hf": 0.0, "Mo": 0.0, "Sc": 0.01}, "lowest_empty_state_shares": {"O": 0.39, "Si": 0.0, "Hf": 0.01, "Mo": 0.58, "Sc": 0.02}, "threshold_shift_V": 0.033, "largest_force_left_eV_per_angstrom": 0.069, "dopants": {"Mo": {"effective_coordination_number": 3.97, "oxygen_bond_angstrom": 1.783, "share_of_its_oxygens_on_Si": 0.17, "share_of_its_oxygens_on_Hf": 0.35}, "Sc": {"effective_coordination_number": 4.85, "oxygen_bond_angstrom": 2.061, "share_of_its_oxygens_on_Si": 0.36, "share_of_its_oxygens_on_Hf": 0.36}}, "Si_O_Si_bridges": 44, "oxygens_on_one_Si": 8, "O_O_bonds": 0}, "structure_from_the_learned_potentials": {"cell_angstrom": [10.5, 10.5, 30.0], "elements": "O O O O Si O O Si Si Si O O Si O O O O Si Si O O O O O Si Si O Si O O O O O Si Si Si O Si Si Si Si O O O O O O Si O O O O O O O O O O Si Si Si O O Si O O Si O O O Si O O O O O Hf O O Hf O O O O Hf O O O O O O O Hf O Hf O Hf O O Hf O O Hf Hf Hf Hf O Hf Hf O O Hf O O Hf O O O O O O Hf Hf O Hf O O O O O Hf Hf Hf O O Hf O Hf O O Hf O O O O O Mo O O O Mo O O O O Mo Sc Sc Mo O O O Mo O O O O O O O O O Mo", "tags": "10110100000110001001000101100101011111111000110110010101111011101001000121111222212212211111221112221112111221121212212121112112121222221221122211111111111111111111111111111", "positions_angstrom": [[2.77, 7.071, 9.669], [8.428, 9.501, 7.289], [1.161, 2.488, 9.566], [1.162, 6.186, 13.069], [6.46, 1.243, 5.813], [7.521, 6.831, 11.761], [7.334, 5.438, 5.53], [0.918, 10.482, 6.327], [5.293, 10.36, 8.057], [8.407, 6.592, 5.988], [3.147, 2.494, 5.896], [9.338, 5.138, 12.547], [6.772, 8.069, 10.972], [2.041, 4.934, 5.866], [6.105, 4.55, 7.78], [6.341, 0.931, 7.405], [5.204, 0.124, 9.639], [0.314, 2.493, 8.14], [7.405, 8.448, 7.985], [1.906, 9.946, 9.916], [0.814, 1.424, 7.05], [8.409, 8.034, 5.158], [5.873, 8.886, 7.596], [4.605, 5.171, 10.027], [0.693, 5.272, 6.734], [5.881, 1.472, 10.315], [4.25, 7.852, 17.31], [3.574, 0.929, 5.941], [9.287, 2.164, 8.533], [5.307, 2.741, 9.497], [3.861, 0.274, 7.417], [3.628, 9.952, 12.06], [2.281, 0.068, 5.429], [0.577, 9.471, 9.12], [2.254, 7.381, 12.831], [0.394, 5.144, 12.066], [6.667, 9.248, 12.035], [1.201, 6.702, 9.465], [9.004, 1.26, 9.845], [8.053, 5.994, 13.019], [2.146, 10.052, 11.522], [7.872, 6.982, 7.48], [10.147, 10.115, 5.378], [5.003, 0.852, 5.143], [5.594, 1.591, 11.872], [0.225, 7.972, 9.581], [0.218, 3.897, 7.399], [5.851, 4.949, 14.931], [1.513, 1.027, 11.881], [9.927, 5.966, 5.963], [1.153, 6.205, 7.961], [5.307, 7.603, 10.44], [7.592, 0.254, 5.152], [1.484, 8.663, 12.18], [3.555, 4.084, 7.907], [7.446, 1.186, 10.055], [3.486, 6.65, 12.055], [6.86, 5.102, 13.67], [0.752, 2.278, 11.169], [6.264, 4.364, 6.148], [4.058, 6.609, 10.532], [9.819, 10.379, 9.575], [0.626, 5.638, 10.539], [4.898, 4.13, 8.82], [9.658, 1.967, 11.156], [6.743, 2.852, 5.698], [3.355, 4.049, 6.281], [0.977, 3.622, 12.072], [0.94, 9.397, 7.531], [4.732, 4.597, 5.592], [8.635, 9.6, 5.68], [7.565, 8.451, 9.601], [4.496, 9.532, 23.042], [8.328, 9.523, 19.247], [3.383, 0.391, 17.665], [5.857, 0.887, 20.928], [9.627, 4.351, 19.473], [7.265, 0.785, 24.802], [1.967, 9.53, 22.836], [0.725, 2.532, 24.424], [7.265, 7.788, 24.813], [6.296, 0.811, 17.4], [7.265, 4.281, 24.808], [4.822, 4.286, 24.85], [4.464, 0.954, 19.418], [4.822, 7.78, 24.853], [4.5, 2.534, 23.037], [8.334, 7.761, 21.147], [8.359, 0.842, 21.141], [8.366, 4.312, 21.178], [3.072, 4.327, 21.2], [2.648, 9.03, 19.099], [5.97, 2.533, 24.43], [9.744, 9.531, 23.045], [4.298, 4.356, 19.529], [1.488, 3.365, 16.171], [6.927, 2.625, 20.801], [4.823, 0.784, 24.853], [7.216, 6.041, 22.852], [5.969, 9.532, 24.434], [9.348, 3.914, 17.275], [3.082, 7.774, 21.198], [9.483, 0.835, 19.427], [0.72, 6.033, 24.426], [1.653, 2.518, 20.704], [1.648, 9.522, 20.769], [0.257, 2.526, 19.059], [3.382, 7.782, 23.321], [5.964, 6.033, 24.434], [0.567, 4.256, 20.93], [8.204, 2.671, 19.241], [8.629, 7.784, 23.335], [3.11, 2.569, 19.363], [7.215, 9.534, 22.848], [6.923, 6.043, 20.728], [4.499, 6.034, 23.034], [10.077, 4.286, 24.855], [5.302, 9.555, 19.331], [2.018, 7.786, 24.8], [5.82, 7.773, 20.973], [9.745, 6.036, 23.04], [1.676, 6.046, 20.707], [6.887, 9.536, 20.714], [3.125, 0.646, 21.041], [3.385, 4.284, 23.318], [0.272, 6.029, 19.17], [6.546, 4.338, 16.236], [1.972, 2.535, 22.836], [5.524, 6.013, 19.187], [2.018, 4.279, 24.793], [4.338, 7.708, 19.495], [3.387, 0.783, 23.319], [8.633, 4.284, 23.333], [10.078, 0.784, 24.853], [9.748, 2.536, 23.041], [0.724, 9.53, 24.425], [0.486, 7.863, 20.841], [8.635, 0.784, 23.33], [2.018, 0.78, 24.79], [5.773, 4.295, 21.018], [9.51, 7.7, 19.425], [1.969, 6.039, 22.84], [10.076, 7.781, 24.857], [7.22, 2.538, 22.847], [3.706, 1.813, 15.581], [0.898, 0.831, 16.736], [6.953, 0.375, 15.83], [2.956, 7.906, 14.221], [4.431, 4.176, 14.564], [6.993, 7.63, 16.673], [10.267, 2.498, 16.534], [0.522, 0.758, 20.87], [4.046, 3.9, 17.375], [8.923, 1.329, 17.259], [1.959, 8.69, 16.433], [8.46, 7.884, 15.911], [5.314, 10.411, 12.776], [7.207, 2.882, 17.419], [3.622, 7.186, 15.811], [5.186, 6.472, 15.172], [3.027, 6.0, 19.246], [8.432, 9.681, 15.533], [3.31, 3.418, 15.884], [8.576, 6.945, 14.317], [2.681, 5.814, 16.113], [5.698, 10.133, 14.864], [7.226, 1.916, 15.157], [9.645, 7.642, 17.171], [0.348, 9.756, 18.82], [5.664, 2.688, 19.03], [8.283, 6.029, 19.215], [9.781, 2.488, 14.937], [1.852, 10.003, 17.547]]}, "structure_after_r2SCAN": {"cell_angstrom": [10.5, 10.5, 30.0], "elements": "O O O O Si O O Si Si Si O O Si O O O O Si Si O O O O O Si Si O Si O O O O O Si Si Si O Si Si Si Si O O O O O O Si O O O O O O O O O O Si Si Si O O Si O O Si O O O Si O O O O O Hf O O Hf O O O O Hf O O O O O O O Hf O Hf O Hf O O Hf O O Hf Hf Hf Hf O Hf Hf O O Hf O O Hf O O O O O O Hf Hf O Hf O O O O O Hf Hf Hf O O Hf O Hf O O Hf O O O O O Mo O O O Mo O O O O Mo Sc Sc Mo O O O Mo O O O O O O O O O Mo", "tags": "10110100000110001001000101100101011111111000110110010101111011101001000121111222212212211111221112221112111221121212212121112112121222221221122211111111111111111111111111111", "positions_angstrom": [[2.862, 7.148, 9.569], [8.428, 9.501, 7.289], [1.181, 2.473, 9.554], [1.262, 6.159, 13.083], [6.46, 1.243, 5.813], [7.617, 6.818, 11.674], [7.334, 5.438, 5.53], [0.918, 10.482, 6.327], [5.293, 10.36, 8.057], [8.407, 6.592, 5.988], [3.147, 2.494, 5.896], [9.465, 5.104, 12.397], [6.839, 8.073, 10.951], [2.041, 4.934, 5.866], [6.105, 4.55, 7.78], [6.341, 0.931, 7.405], [5.23, 0.124, 9.641], [0.314, 2.493, 8.14], [7.405, 8.448, 7.985], [1.936, 9.953, 9.897], [0.814, 1.424, 7.05], [8.409, 8.034, 5.158], [5.873, 8.886, 7.596], [4.628, 5.186, 10.007], [0.693, 5.272, 6.734], [5.896, 1.475, 10.313], [4.435, 7.763, 17.119], [3.574, 0.929, 5.941], [9.287, 2.164, 8.533], [5.299, 2.745, 9.515], [3.861, 0.274, 7.417], [3.667, 9.915, 12.022], [2.281, 0.068, 5.429], [0.595, 9.473, 9.12], [2.32, 7.372, 12.771], [0.546, 5.121, 12.03], [6.717, 9.222, 12.048], [1.294, 6.733, 9.436], [9.023, 1.26, 9.848], [8.167, 5.922, 12.873], [2.183, 10.036, 11.497], [7.872, 6.982, 7.48], [10.147, 10.115, 5.378], [5.003, 0.852, 5.143], [5.605, 1.564, 11.876], [0.281, 7.971, 9.605], [0.218, 3.897, 7.399], [5.998, 4.87, 14.737], [1.55, 1.002, 11.883], [9.927, 5.966, 5.963], [1.153, 6.205, 7.961], [5.378, 7.611, 10.421], [7.592, 0.254, 5.152], [1.515, 8.647, 12.159], [3.555, 4.084, 7.907], [7.468, 1.204, 10.088], [3.512, 6.632, 11.963], [7.004, 4.966, 13.474], [0.802, 2.254, 11.156], [6.264, 4.364, 6.148], [4.114, 6.642, 10.459], [9.84, 10.377, 9.583], [0.85, 5.64, 10.536], [4.898, 4.13, 8.82], [9.706, 1.96, 11.154], [6.743, 2.852, 5.698], [3.355, 4.049, 6.281], [1.093, 3.59, 12.056], [0.94, 9.397, 7.531], [4.732, 4.597, 5.592], [8.635, 9.6, 5.68], [7.611, 8.493, 9.589], [4.631, 9.429, 22.808], [8.5, 9.417, 19.022], [3.571, 0.258, 17.438], [6.011, 0.798, 20.69], [9.79, 4.241, 19.231], [7.4, 0.683, 24.568], [2.102, 9.427, 22.602], [0.86, 2.429, 24.191], [7.4, 7.685, 24.58], [6.534, 0.664, 17.334], [7.4, 4.178, 24.574], [4.956, 4.183, 24.617], [4.635, 0.857, 19.184], [4.956, 7.677, 24.619], [4.635, 2.431, 22.803], [8.48, 7.654, 20.916], [8.505, 0.74, 20.907], [8.517, 4.205, 20.938], [3.216, 4.223, 20.962], [2.807, 8.926, 18.877], [6.105, 2.43, 24.197], [9.878, 9.429, 22.811], [4.456, 4.257, 19.299], [1.624, 3.277, 15.916], [7.087, 2.529, 20.563], [4.958, 0.682, 24.619], [7.351, 5.938, 22.619], [6.103, 9.429, 24.2], [9.503, 3.788, 17.032], [3.226, 7.673, 20.97], [9.646, 0.735, 19.201], [0.855, 5.93, 24.193], [1.81, 2.412, 20.466], [1.802, 9.425, 20.542], [0.434, 2.416, 18.821], [3.517, 7.68, 23.088], [6.099, 5.93, 24.2], [0.718, 4.145, 20.689], [8.374, 2.556, 19.003], [8.764, 7.681, 23.102], [3.28, 2.461, 19.137], [7.35, 9.431, 22.615], [7.075, 5.938, 20.495], [4.634, 5.932, 22.8], [10.212, 4.183, 24.622], [5.462, 9.448, 19.122], [2.153, 7.683, 24.566], [5.976, 7.667, 20.752], [9.88, 5.933, 22.807], [1.828, 5.946, 20.472], [7.041, 9.433, 20.484], [3.277, 0.541, 20.804], [3.52, 4.181, 23.085], [0.429, 5.92, 18.942], [6.691, 4.301, 16.062], [2.106, 2.432, 22.602], [5.681, 5.911, 18.962], [2.153, 4.177, 24.559], [4.496, 7.61, 19.278], [3.522, 0.68, 23.086], [8.768, 4.182, 23.1], [10.213, 0.681, 24.62], [9.882, 2.433, 22.808], [0.858, 9.427, 24.192], [0.635, 7.77, 20.603], [8.77, 0.681, 23.097], [2.153, 0.678, 24.556], [5.918, 4.189, 20.793], [9.663, 7.583, 19.202], [2.104, 5.936, 22.606], [10.211, 7.678, 24.624], [7.355, 2.436, 22.613], [3.823, 1.695, 15.324], [1.09, 0.719, 16.477], [7.141, 0.259, 15.739], [3.132, 7.914, 14.096], [4.598, 4.073, 14.367], [7.155, 7.565, 16.571], [10.432, 2.369, 16.298], [0.668, 0.657, 20.652], [4.192, 3.754, 17.143], [9.124, 1.183, 17.048], [2.109, 8.548, 16.246], [8.601, 7.792, 15.76], [5.346, 10.382, 12.765], [7.357, 2.805, 17.184], [3.797, 7.103, 15.625], [5.355, 6.4, 14.946], [3.18, 5.899, 19.017], [8.608, 9.582, 15.347], [3.45, 3.306, 15.646], [8.669, 6.836, 14.192], [2.878, 5.709, 15.9], [5.845, 10.032, 14.827], [7.34, 1.84, 15.102], [9.834, 7.53, 16.97], [0.535, 9.684, 18.587], [5.832, 2.61, 18.79], [8.442, 5.921, 18.981], [9.923, 2.325, 14.713], [2.022, 9.896, 17.315]]}, "run_times": ["melt and quench of 2 cells with the learned potential PET-MAD, 64 runs (173 atoms): 3,276 to 6,754 s each on 4 vCPUs (AMD EPYC).", "r²SCAN relaxation, 128 runs (173 atoms): 110 to 1,056 s each on 16 vCPUs (AMD EPYC, Intel Xeon).", "HSE06 single point, 4 runs (173 atoms): 512 to 878 s each on 16 vCPUs (AMD EPYC, Intel Xeon)."]}